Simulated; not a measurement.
{"formula": "YMg3Pd2", "space_group": "Immm", "property": "Bader charges", "method": {"name": "r²SCAN, with Bader's analysis of the density", "program": "our DFT code", "known_error": "In our tests on over 100 crystals, our DFT code's and VASP's mean charges of an element differed by 0.01 e in the median, and by about 0.3 e at most, in perchlorates, where our DFT code's match a calculation with all the electrons."}, "notes": ["Sites are numbered by element in the order of the structure's list, and are given only where an element's atoms differ by 0.05 e or more.", "A Bader charge is not an oxidation state: in a salt it's usually smaller, and in an alloy it also counts how the atoms share the space.", "Our own script averages the atoms' charges, and gives any maximum of the density on a bond between two like atoms of a non-metal or metalloid to those atoms.", "Electrons between the atoms, as in an electride, count as an atom's unless the density has a maximum there."], "structure": {"cell": {"a": 3.966, "b": 9.131, "c": 13.716}, "sites": [["Y", "4i", 0, 0, 0.13], ["Mg", "4g", 0, 0.3421, 0], ["Mg", "8l", 0, 0.196, 0.3315], ["Pd", "4h", 0, 0.351, 0.5], ["Pd", "4j", 0.5, 0, 0.2991]], "relaxed_in": "r²SCAN", "starting_structure": "a calculated one from the Alexandria database"}, "values": {"mean_charges_e": {"Y": 1.64, "Mg": 1.36, "Pd": -2.86}, "charges_of_unlike_sites_e": {"Pd1": -2.58, "Pd2": -3.13}, "mean_basin_volumes_Å3": {"Y": 16.7, "Mg": 8.7, "Pd": 40.7}}, "ground_state": {"method": "r²SCAN", "program": "our DFT code", "energy_above_hull_meV_per_atom": 71, "magnetic_order": "none"}, "notes_on_the_results": {"notes": ["The remaining notes are on the crystal's structure and ground state.", "The crystal's relaxation began in space group C2/m with 12 atoms in the primitive cell, and ended within 0.03 Å of the higher symmetry of space group Immm."]}, "run_times": {"this_property": ["Our DFT code, r²SCAN single point with Bader charges (12 atoms, 400 k-points): 15 s on 16 vCPUs (AMD EPYC)."]}}